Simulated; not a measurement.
{"defect": "Ga in place of Al", "place": "5.1 Å into the amorphous Al₂O₃ from interface 1, amorphous In₃GaZn₂O₈ under amorphous Al₂O₃", "stack": "amorphous Al₂O₃ on amorphous In₃GaZn₂O₈", "series": ["Ga on the Al site of amorphous Al₂O₃ in a stack of amorphous Al₂O₃ on amorphous In₃GaZn₂O₈, by its depth at interface 1, amorphous In₃GaZn₂O₈ under amorphous Al₂O₃"], "model": "The clean cell has 270 atoms and is 11.0 × 11.0 Å in the plane. It repeats 15 Å of amorphous In₃GaZn₂O₈ and 12 Å of amorphous Al₂O₃, with no vacuum. The periodic stack has 15 Å of amorphous In₃GaZn₂O₈ and 12 Å of amorphous Al₂O₃, with two abrupt interfaces and no hydrogen. Both glasses were melted and quenched together, with walls to keep their cations from mixing, on the learned potential NEP89, and then annealed on the learned potential PET-MAD, while a restraint kept the layers from polarising along the normal. This one was chosen from 8 that r²SCAN relaxed, by their energies, gaps, built-in fields and odd coordinations. It was quenched as InGaZnO₄, and In then replaced half of the Ga, evenly in depth and on the sites with more neighbours. r²SCAN aged it by keeping whichever of 882 local disturbances lowered it, and relaxed its atoms and its period at a fixed area. The glass rearranged on that replacement, with atoms moving by up to 2.1 Å, so a site may have other neighbours than in the InGaZnO₄ stack. It is one model of many possible local structures.", "method": "Plane-wave PAW DFT in our DFT code, with waves that fade out about a cutoff of 510 eV and end at 561, the one k-point (¼, ¼, ¼) and 0.01 eV of Gaussian smearing. The meta-GGA r²SCAN and the screened hybrid HSE06 each relaxed all the atoms, at a fixed lattice. The learned potential PET-MAD, which knows no charge, relaxed 44 starts near this site and proposed 8 forms. Rough neutral single points, and then the relaxed states' orbitals, suggested which charges could be stable with the Fermi level between about -0.2 and 3.9 eV on HSE06's scale below. No charge past ±4 was tried, nor past ±2 in a cell that differs from the clean one only by an O atom or an added H. r²SCAN relaxed the likeliest forms, and some that were built by rule, with the charge 0 or −1. In each charge that it held, it also relaxed any new form among the lowest two that another learned potential found from those forms and 32 or more distortions. That search had two rounds, whose starts and forms are counted together, repeats included. The second had more and other distortions, and handed up to twice as many forms to r²SCAN. HSE06 relaxed the lowest of them and further starts, with the charge 0 or −1. Each charge's lowest state was then solved again, in every functional, with a free spin and a search for lower electronic states. A charge counts only if it stays at the defect. Its periodic images are removed by this study's own solution of Komsa and Pasquarello's model, with a Gaussian charge and a fitted dipole between layers of calculated permittivity, lined up at the far atoms. As a check, HSE06 relaxed each state again in a cell of twice the area, without that search. A layer's band edges are calculated apart, in the same functional on a k-mesh, and lined up by the potential at its inner atoms. They are the bulk material's, and lack a thin layer's confinement, though a monolayer's are those of the lone sheet. A crystal's have r²SCAN's shift from spin–orbit coupling, which nothing else has, and a glass's lie in the tails of its bands. No energy has vibrations or temperature.", "known_errors": "Against 10 measured levels of dangling bonds at Si and SiC under SiO₂, HSE06 was 0.58 eV off on average (28% of the gap). That failed our check, as it did no better between like cases than predicting no change. On Si its +1/0 levels were on average 0.31 eV too low (28%), and its 0/−1 levels 0.13 eV too high (12%). On SiC those of a C adatom over a second-layer C, which may not be the measured centre, were 2.01 eV too high (62%). Against 46 measured levels of main-group defects in bulk crystals, placed in the middle of such stacks' channels, HSE06 gave a value for 43, and was 0.13 eV off on average (7% of the gap). That missed our marks, but beat predicting no change between like cases. Against 24 measured levels of transition metals placed likewise, HSE06 was 0.18 eV off on average (13% of the gap). That passed our check. Against 9 measured levels in insulators, which are less surely assigned, HSE06 gave a value for 7, and was 0.54 eV off on average (8% of the insulator's calculated gap), mostly too low. That missed our marks, but beat predicting no change between like cases. Against 36 measured valence offsets at insulators, HSE06 was 0.73 eV off on average (36% of their size), mostly too low. That missed our marks, but beat predicting no change between like cases. HSE06's isotropic hyperfine couplings were a median of 22% from 9 measured ones. That missed our marks, but beat predicting no change between like cases. A 4×4 k-mesh moved r²SCAN's formation energies of seven defects by up to 0.03 eV (about 1%) in a stack on Si that is 12 Å wide, and a Si vacancy's by 0.18 eV (about 5%) in one of 11 Å. The search for forms had one round unless the method says two, and it can miss a lower one, above all in a glass. After one round, a harder search put some charge over 0.1 eV lower in r²SCAN in 18 of 70 random defects, by 0.55 eV on average (19% of those formation energies) and up to 1.3. After two, a third round did so in 8 of 50 others, by 0.47 eV on average (23% of those formation energies) and up to 1.0. A state with fewer than two unpaired electrons had our DFT code's light search for lower electronic states, and its standard one lowered none of 180 such states. In 139 defects, VASP's r²SCAN levels on the same structures differed by 0.02 eV on average (0.8% of the first layer's HSE06 gap).", "notes": ["None of the other charges that were tried gave HSE06 a deep level in that range. This cell can't show a shallow level.", "The defect may have further levels in its own layer's wider gap, since a charge whose orbital lies in the bands of amorphous In₃GaZn₂O₈ can't be kept on it here."], "conventions": "Edges, levels and orbitals count from each functional's own valence edge of amorphous In₃GaZn₂O₈, where that layer comes nearest to the defect. A formation energy has the Fermi level there, and exchanges atoms with α-Ga and fcc Al. A solid element has its r²SCAN structure, a dense k-mesh, and no spin unless it's Cr, Mn, Fe, Co or Ni. A hybrid's energy for a metal is a doubtful zero, as the program often warned there of an unstable state, and its search lowered Co and Ni by 0.1 to 0.3 eV an atom. Atoms keep their numbers in the clean stack. The near atoms' places count from the defect's centre, with z across the layers. Each is at its periodic image nearest that, so a bond may cross the cell's edge. An IAO charge is an atom's charge in our DFT code's intrinsic atomic orbitals.", "the_site_in_the_clean_stack_in_HSE06": {"atoms": [{"atom": "Al174", "bonds_angstrom": ["O 1.745", "O 1.791", "O 1.829", "O 1.867", "O 2.085"], "iao_charge": 1.34}]}, "band_edges_eV": {"HSE06": {"amorphous In₃GaZn₂O₈": {"valence": 0.0, "conduction": 2.26}, "amorphous Al₂O₃": {"valence": -0.08, "conduction": 5.36}}, "HISS": {"amorphous In₃GaZn₂O₈": {"valence": 0.0, "conduction": 3.19}, "amorphous Al₂O₃": {"valence": -0.17, "conduction": 6.33}}, "TASK": {"amorphous In₃GaZn₂O₈": {"valence": 0.0, "conduction": 2.07}, "amorphous Al₂O₃": {"valence": -0.21, "conduction": 5.91}}, "r²SCAN": {"amorphous In₃GaZn₂O₈": {"valence": 0.0, "conduction": 1.18}, "amorphous Al₂O₃": {"valence": -0.11, "conduction": 4.27}}}, "lowest held charges as the Fermi level rises through the gap of amorphous In₃GaZn₂O₈": {"HSE06": ["0"], "HISS": ["0"], "TASK": ["0"], "r²SCAN": ["0"]}, "charge_states": [{"charge": "0", "formation_energy_eV": {"HSE06": 3.02, "HISS": 3.18, "r²SCAN": 3.08}, "in_HSE06": {"net_spin_moment_mu_B": 0, "atoms": [{"atom": "Ga271", "bonds_angstrom": {"O196": 1.79, "O217": 1.848, "O270": 1.877, "O98": 1.961, "O79": 2.22}, "iao_charge": 1.17}], "new_bonds_angstrom": {"O79–Ga271": 2.22, "O98–Ga271": 1.96, "O196–Ga271": 1.79, "O217–Ga271": 1.85, "O270–Ga271": 1.88}, "largest_move_of_a_host_atom_angstrom": {"within 5 Å": 0.12, "beyond": 0.03}, "included_correction_for_periodic_images_eV": 0.0, "near_atoms_angstrom": {"Ga271": [0.0, 0.0, 0.0], "O196": [1.75, -0.1, 0.35], "O217": [-1.34, -0.51, 1.16], "O270": [-0.4, 1.75, -0.55], "O98": [-0.61, -0.47, -1.8], "O79": [0.29, -2.2, 0.15], "Al157": [-0.7, 1.38, -2.29], "Al156": [2.22, -1.87, 0.21], "Al154": [0.05, -2.42, -1.62], "Al161": [-1.08, -2.26, 1.58], "Al151": [-2.43, 0.9, 1.55], "O236": [-1.06, 1.9, 2.18], "O210": [1.68, -1.72, -2.18], "Al150": [-0.86, 3.15, 0.53], "Al189": [3.47, 0.55, 0.17], "O115": [0.85, 1.57, -3.15], "O234": [0.74, 3.35, 1.31]}}, "change of HSE06's formation energy in a cell of twice the area, eV": 0.0}], "to_add_to_HSE06's_formation_energies_eV": {"with Al from amorphous Al₂O₃ that is in equilibrium with the element O": -7.49}, "charges_tried_and_not_held": {"HSE06": {"−1": "an electron lay in the stack's own empty states, wholly or in part"}, "r²SCAN": {"−1": "an electron lay in the stack's own empty states, wholly or in part"}}, "agreement_of_the_functionals": {"formation_energies_of_one_sign": "1 of 1"}, "run_times": ["r²SCAN relaxation in our DFT code (270 atoms): 64 s on 16 vCPUs (AMD EPYC).", "search of the defect's forms with the learned potential PET-MAD, 2 runs (270 atoms): 206 to 250 s each on 16 vCPUs (AMD EPYC, Intel Xeon).", "r²SCAN single point with a search for lower states in our DFT code (270 atoms): 129 s on 16 vCPUs (AMD EPYC).", "r²SCAN rough single points on the proposed forms in our DFT code, 2 runs (270 atoms): 151 to 177 s each on 16 vCPUs (AMD EPYC 9755, Intel Xeon 6975P-C).", "r²SCAN relaxation in our DFT code, 4 runs (270 atoms): 15 to 25 s each on one H100.", "relaxations with a learned potential, and not DFT, 2 runs (270 atoms): 9 to 12 s each on one shared H100.", "r²SCAN single point with a search for lower states in our DFT code (270 atoms): 13 s on one H100.", "HSE06 relaxation in our DFT code, 2 runs (270 to 540 atoms): 25 to 32 s each on one H200.", "HSE06 single point with a search for lower states in our DFT code (270 atoms): 598 s on 32 vCPUs (AMD EPYC).", "HSE06 relaxation in our DFT code, 3 runs (270 to 540 atoms): 19 to 45 s each on one H100.", "HSE06 single point with a search for lower states in our DFT code (270 atoms): 38 s on one H100.", "HISS single point with a search for lower states in our DFT code (270 atoms): 52 s on one H100.", "HISS single point with a search for lower states in our DFT code (270 atoms): 909 s on 32 vCPUs (Intel Xeon).", "TASK single point with a search for lower states in our DFT code (270 atoms): 20 s on one H100.", "TASK single point with a search for lower states in our DFT code (270 atoms): 136 s on 16 vCPUs (AMD EPYC)."]}